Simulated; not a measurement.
{"formula": "CsScMo2O8", "space_group": "P-3m1", "property": "phonon spectrum", "method": {"name": "harmonic phonons by finite displacements in r²SCAN", "program": "The DFT code for the forces and phonopy 4.13 for the interpolation, with our own scripts for the force constants and sums", "known_error": "In our tests of r²SCAN on insulators without moments, the highest optical frequency at Γ, without any longitudinal shift, was typically 1.3% from the measured one (91 crystals) and the entropy at 298 K 1.2% (62), with nine in ten within about 6 and 4%, but one soft polar mode was 30% too low."}, "notes": ["The force constants are from frozen waves at 4 distinct wavevectors, on a superlattice that is at least 11 Å across.", "The LO–TO splitting is from Born charges and ε∞ found by perturbation theory with r²SCAN.", "The sums over the modes are given whether or not the crystal survives to each temperature, and leave out anharmonicity and thermal expansion.", "An instability between the calculated wavevectors could be missed, as could a weak one to a uniform strain.", "The Debye temperature is that of a Debye spectrum with the same mean frequency, and can lie far from the usual one, which rests on the sound waves.", "The dispersion's lines are in the reciprocal axes of the conventional cell, and run from Γ up to the wave that doubles the primitive cell. A point with * is interpolated, which is least sure for the lowest branches, and can make a real mode imaginary. At ζ = 0 the longitudinal modes have their shift for that direction.", "The remaining notes are on the crystal's structure and ground state.", "In a wide-gap oxide of Ti, V, Nb, Ta, Mo or W, the gap in r²SCAN is typically 0 to 15% below the measured edge of absorption, by our tests."], "caution": "Some of these results are doubtful; see the notes after them.", "structure": {"cell": {"a": 5.837, "c": 8.083}, "sites": [["Cs", "1a", 0, 0, 0], ["Sc", "1b", 0, 0, 0.5], ["Mo", "2d", "1/3", "2/3", 0.2777], ["O", "2d", "1/3", "2/3", 0.0646], ["O", "6i", 0.1662, 0.8338, 0.3464]], "relaxed_in": "r²SCAN", "starting_structure": "a calculated one from the Materials Cloud three-dimensional crystals database, as copied in the data set Massive Atomic Diversity"}, "values": {"has_imaginary_modes": null, "highest_frequency_cm-1": 990, "optical_frequencies_at_gamma_cm-1": [17, 51, 51, 54, 54, 82, 108, 130, 130, 150, 150, 150, 257, 257, 275, 294, 294, 327, 327, 350, 350, 351, 361, 361, 378, 797, 797, 798, 798, 882, 956, 973, 986], "frequencies_at_zone_boundary_cm-1": {"A": [18, 29, 29, 36, 36, 42, 57, 57, 77, 108, 135, 135, 144, 144, 154, 261, 261, 275, 294, 294, 327, 327, 343, 343, 349, 365, 365, 426, 797, 797, 799, 799, 956, 963, 973, 985], "L": [22, 52, 52, 59, 62, 70, 96, 113, 120, 130, 142, 146, 155, 169, 189, 254, 263, 267, 280, 282, 294, 324, 339, 352, 352, 358, 371, 375, 800, 801, 825, 892, 900, 967, 973, 984], "M": [36, 38, 42, 47, 62, 75, 98, 117, 122, 127, 130, 153, 158, 174, 189, 258, 260, 267, 278, 281, 294, 322, 343, 345, 353, 363, 366, 382, 800, 801, 820, 894, 904, 967, 971, 990]}, "dispersion_cm-1": {"(ζ, 0, 0)": {"ζ = 0": [0, 0, 0, 17, 51, 51, 54, 57, 82, 108, 130, 132, 150, 150, 150, 257, 275, 283, 294, 327, 327, 336, 350, 350, 351, 361, 378, 378, 797, 797, 798, 882, 944, 957, 973, 986], "ζ = 1/4*": [29, 31, 39, 48, 60, 77, 81, 87, 92, 124, 137, 140, 148, 151, 158, 259, 271, 282, 283, 308, 312, 334, 342, 347, 352, 363, 364, 385, 798, 800, 809, 886, 922, 967, 971, 988], "ζ = 1/2": [36, 38, 42, 47, 62, 75, 98, 117, 122, 127, 130, 153, 158, 174, 189, 258, 260, 267, 278, 281, 294, 322, 343, 345, 353, 363, 366, 382, 800, 801, 820, 894, 904, 967, 971, 990]}, "(ζ, ζ, 0)": {"ζ = 0": [0, 0, 0, 17, 51, 51, 54, 57, 82, 108, 130, 132, 150, 150, 150, 257, 275, 283, 294, 327, 327, 336, 350, 350, 351, 361, 378, 378, 797, 797, 798, 882, 944, 957, 973, 986], "ζ = 1/3*": [37, 47, 47, 71, 92, 92, 106, 109, 109, 132, 132, 140, 174, 175, 175, 260, 267, 267, 277, 298, 303, 303, 329, 329, 352, 368, 368, 383, 804, 804, 819, 898, 898, 969, 969, 987], "ζ = 1/2": [36, 38, 42, 47, 62, 75, 98, 117, 122, 127, 130, 153, 158, 174, 189, 258, 260, 267, 278, 281, 294, 322, 343, 345, 353, 363, 366, 382, 800, 801, 820, 894, 904, 967, 971, 990]}, "(0, 0, ζ)": {"ζ = 0": [0, 0, 0, 17, 51, 51, 54, 54, 94, 108, 130, 130, 150, 150, 150, 257, 257, 277, 294, 294, 327, 327, 350, 350, 351, 361, 361, 425, 797, 797, 798, 798, 957, 962, 973, 986], "ζ = 1/4*": [17, 21, 21, 27, 40, 40, 58, 58, 87, 108, 132, 132, 148, 148, 152, 259, 259, 276, 294, 294, 327, 327, 346, 346, 350, 363, 363, 425, 797, 797, 799, 799, 956, 963, 973, 986], "ζ = 1/2": [18, 29, 29, 36, 36, 42, 57, 57, 77, 108, 135, 135, 144, 144, 154, 261, 261, 275, 294, 294, 327, 327, 343, 343, 349, 365, 365, 426, 797, 797, 799, 799, 956, 963, 973, 985]}}, "density_of_states": {"bin_width_cm-1": 50, "percent_of_modes": [8, 14, 13, 7, 0, 14, 12, 10, 0, 0, 0, 0, 0, 0, 0, 2, 7, 3, 3, 8]}, "mean_frequency_cm-1": 355, "mean_frequency_by_element_cm-1": {"Cs": 55, "Sc": 278, "Mo": 302, "O": 416}, "debye_temperature_of_the_mean_frequency_K": 681, "widest_gap_cm-1": 371, "branch_groups": [{"branches": 15, "range_cm-1": [0, 189], "kinetic_energy_percent": {"O": 54, "Mo": 23, "Cs": 20}}, {"branches": 13, "range_cm-1": [254, 426], "kinetic_energy_percent": {"O": 70, "Sc": 20, "Mo": 11}}, {"branches": 7, "range_cm-1": [797, 973], "kinetic_energy_percent": {"O": 85, "Mo": 15}}, {"branches": 1, "range_cm-1": [980, 990], "kinetic_energy_percent": {"O": 91}}], "zero_point_energy_meV_per_atom": 66.1, "vibrational_free_energy_meV_per_atom": {"50 K": 65, "100 K": 62, "200 K": 47, "298 K": 24, "600 K": -82, "1000 K": -277}, "vibrational_entropy_J_per_K_mol_atoms": {"50 K": 3.9, "100 K": 9.5, "200 K": 18.9, "298 K": 25.9, "600 K": 40.6, "1000 K": 52.6}, "isochoric_heat_capacity_J_per_K_mol_atoms": {"50 K": 5.8, "100 K": 10.6, "200 K": 16.2, "298 K": 19.0, "600 K": 22.7, "1000 K": 24.1}, "isochoric_specific_heat_at_298_K_J_per_g_K": 0.458, "mean_on_site_force_constant_N_per_m": {"Cs": 28, "Sc": 235, "Mo": 996, "O": 259}, "rms_displacement_along_one_axis_at_298_K_Å": null, "rms_displacement_along_one_axis_at_0_K_Å": null, "rms_displacement_by_axis_at_298_K_Å": null}, "ground_state": {"method": "r²SCAN", "program": "dft", "energy_above_hull_meV_per_atom": 0, "magnetic_order": "none"}, "notes_on_the_results": {"notes": ["The mode of 17 cm⁻¹ at Γ is within the calculation's noise of zero, and so might be imaginary.", "The optical frequencies at Γ are without the shift of the longitudinal modes, which takes none above the highest.", "The zone's boundary is listed only where a wave doubles the cell. The softest mode there has 100% of its kinetic energy on O, and moves the atoms mostly perpendicular to c. O moves furthest.", "A mode at Γ or on the zone's boundary is too soft, beside the calculation's noise, to be sure of its frequency or that it's real, so the displacements are unsettled and may be far off, and the sums at 50 to 200 K are less sure than the rest."]}, "run_times": {"this_property": ["r²SCAN single point, 13 runs (12 atoms, 4×4×4 k-mesh): 14 to 36 s each on 4 vCPUs (AMD EPYC), summing to 6.2 min.", "r²SCAN single point, 29 runs (24 atoms, 32 k-points): 10 to 20 s each on 16 vCPUs (AMD EPYC), summing to 7.4 min.", "r²SCAN DFPT permittivity and Born charges with their ground state (12 atoms, 48 k-points, further k-points of its own for the field's response): 13 s on 16 vCPUs (AMD EPYC).", "phonopy, phonon spectrum and thermal properties from given force constants (12 atoms): 4 s on 4 vCPUs (AMD EPYC).", "phonopy, phonon density of states from given force constants (12 atoms): 3 s on 4 vCPUs (AMD EPYC).", "phonopy, phonon dispersion from given force constants (12 atoms): 2 s on 4 vCPUs (AMD EPYC).", "Together these used 2.5 vCPU-hours."]}}